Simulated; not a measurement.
{"formula": "Cs4RbNaAs2", "space_group": "P-6m2", "property": "orbital make-up of the electronic states", "method": {"name": "r²SCAN+rVV10, with Löwdin's projections of the states", "program": "our DFT code", "known_error": "In our tests on 61 crystals, our DFT code and VASP agreed within 0.05 eV on a centre and 1 point on a share nine times in ten, but another choice of orbitals often changes a share by 10 to 60% of itself, and typically moves a centre by 0.1 eV, or by 0.3 for an early metal's d and 0.7 for a metal's p."}, "notes": ["Our DFT code projects the states on free atoms' orbitals, made orthogonal by Löwdin's method, and our own script averages over energy, so counts and shares are approximate.", "A shell's centre is the mean energy of the middle 80% of its filled states, over all its element's atoms, and its marks are the means around their 10% and 90% points. Its count includes its share of the bonds, so a formally empty shell has one too.", "Energies are from the valence-band top, and states are counted down to −17 eV. A shell may have gaps between its marks, so its centre is a mean and needn't be a level. Weight in a distant band can pull a mark far out, and the centre too.", "The shares of the highest filled and the lowest empty state are means over any states that are degenerate with them. Those within 0.3 eV can differ, since a flatter band nearby can outweigh that state.", "The empty d shell of Cs isn't projected on, so the other atoms' shares take in part of that weight.", "These states are calculated without spin–orbit coupling, which would split Cs 5p and Rb 4p."], "caution": "Some of these results are doubtful; see the notes after them.", "values": {"filled_shells": {"Cs 5p": {"electrons_per_atom": 6.0, "centre_eV": -10.02, "lower_mark_eV": -10.6, "upper_mark_eV": -9.4}, "Rb 4p": {"electrons_per_atom": 6.0, "centre_eV": -12.2, "lower_mark_eV": -12.3, "upper_mark_eV": -11.8}, "As 4s": {"electrons_per_atom": 1.8, "centre_eV": -8.55, "lower_mark_eV": -9.6, "upper_mark_eV": -8.3}, "As 4p": {"electrons_per_atom": 4.7, "centre_eV": -0.57, "lower_mark_eV": -1.1, "upper_mark_eV": -0.2}}, "shares_within_0.3_eV_of_the_valence_band_top_percent": {"As 4p": 86, "the rest": 14}, "shares_within_0.3_eV_of_the_conduction_band_bottom_percent": {"As 4s": 14, "As 4p": 12, "the rest": 75}, "shares_of_the_highest_filled_state_percent": {"As 4p": 83, "the rest": 17}, "shares_of_the_lowest_empty_state_percent": {"As 4s": 16, "the rest": 84}}, "structure": {"cell": {"a": 5.803, "c": 11.505}, "sites": [["Cs", "2g", 0, 0, 0.3356], ["Cs", "2h", "1/3", "2/3", 0.165], ["Rb", "1e", "2/3", "1/3", 0], ["Na", "1f", "2/3", "1/3", 0.5], ["As", "1a", 0, 0, 0], ["As", "1d", "1/3", "2/3", 0.5]], "relaxed_in": "r²SCAN+rVV10", "starting_structure": "a calculated one from the Open Quantum Materials Database"}, "ground_state": {"method": "r²SCAN+rVV10", "program": "our DFT code", "energy_above_hull_meV_per_atom": 22, "magnetic_order": "none"}, "notes_on_the_results": {"notes": ["The highest energy at which Cs 5p holds most of the states is −9.39 eV, and the next band begins 0.50 eV above that. The highest energy at which Rb 4p holds most of the states is −12.04 eV, and the next band begins 1.30 eV above that.", "The rest of the states lies in shells that aren't named, such as most elements' outer s, or in no orbital, as between the atoms. At the conduction-band bottom it is so large that the named shells are a poor description. Most metals' empty p shells aren't projected on, so their neighbours' counts and shares take in part of that weight.", "The remaining notes are on the crystal's structure and ground state.", "In r²SCAN+rVV10, a gap as narrow as this crystal's is often half the real one, or less."]}, "run_times": {"this_property": ["Our DFT code, r²SCAN+rVV10 single point with density of states (8 atoms, 108 k-points, 605-point k-mesh for the density of states): 23 s on 16 vCPUs (Intel Xeon)."]}}